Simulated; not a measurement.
{"formula": "EuMg2Sb2", "space_group": "P-3m1", "property": "a calculation that gave no result", "of": "relaxed structure and ground state", "method": {"name": "vdW-DF2", "program": "VASP 6.6.1", "in_general": "The crystal is relaxed with density functional theory in VASP, a plane-wave PAW code, using vdW-DF2, a nonlocal van der Waals functional, with spin. DFT starts from a learned potential's guess (PET-MAD or PET-OMat) where that lies near the starting structure, and from the starting structure too where the guess goes far. A few collinear magnetic orders are tried wherever a moment survives, and the relaxation keeps the starting symmetry unless such an order lowers it. All this is at 0 K, for perfectly ordered crystals, without zero-point energy, spin–orbit coupling or a Hubbard U. VASP gives the energies, forces and stresses, and our own optimiser moves the atoms and the cell, with the stress corrected for the finite cutoff."}, "notes": ["Its times may leave out other runs that it had begun."], "structure": {"relaxed_in": null, "starting_structure": "a measured one from the Crystallography Open Database", "before_relaxation": {"space_group": "P-3m1", "cell": {"a": 4.695, "c": 7.724}, "sites": [["Eu", "1a", 0, 0, 0], ["Mg", "2d", "1/3", "2/3", 0.3692], ["Sb", "2d", "1/3", "2/3", 0.7471]]}}, "notes_on_the_results": {"notes": ["The electrons did not reach self-consistency."]}, "run_times": {"this_calculation": ["VASP, vdW-DF2 single point, 9 runs (spin-polarised): from 4.2 min (10 atoms, 98 k-points, light settings) to 33 min (10 atoms, 96 k-points, light settings) on 16 vCPUs, summing to 1.9 h.", "VASP, vdW-DF2 single point, 2 runs (20 atoms, spin-polarised): 12 min (49 k-points, light settings) and 27 min (144 k-points) on 32 vCPUs.", "The learned potential PET-OMat, finite-difference Hessian to precondition DFT's relaxation, 3 runs: from 8 s (5 atoms) to 12 s (20 atoms) on 4 vCPUs (AMD EPYC), summing to 31 s.", "VASP, vdW-DF2 relaxation, 2 runs (spin-polarised): 12 min (5 atoms, 144 k-points, 5 steps) and 38 min (10 atoms, 288 k-points, 4 steps) on 16 vCPUs.", "VASP, vdW-DF2 relaxation (20 atoms, 25 k-points, spin-polarised, 3 steps): 89 min on 32 vCPUs (AMD EPYC).", "VASP, vdW-DF2 single point with band energies, with its SCF unconverged, 2 runs (5 atoms, 576 k-points, spin-polarised): 37 to 56 min each on 16 vCPUs.", "VASP, check of an input that wasn't run, unfinished: 3 s on 16 vCPUs (AMD EPYC).", "Together these used 138 vCPU-hours."]}}